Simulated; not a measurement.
{"series": "Al0.75Sc0.25N with 8 X on cation sites, in a cell of 48 formula units, stress-free", "what_changes": "the element X", "about": "These values are gathered from the members' own records, and the series may have further members that aren't given here. A pair of members is compared in the methods that have both. The methods disagree on it if two put it in opposite orders, each by more than any stated margin, and it's otherwise too close to tell if one is within that margin. Signs are counted likewise. A percentage is null where the mean size is within the margin. Agreement between methods doesn't show that they're right.", "quantities": [{"quantity": "the rock salt phase's energy over the wurtzite phase's, in meV per formula unit", "methods_and_checks": ["DFT, from structures that the learned potential PET-MAD proposed. Each semilocal functional has its own relaxations, and any other method is a single point on those of r²SCAN+rVV10. Rock salt's cations are always quasi-random. The nearest checks against measurements follow, for r²SCAN+rVV10. The dopant's share past which rock salt is lower than wurtzite, against where it first appears in films: 33% off on 4 values (mark 25%). This missed our marks. It's 49% against 35 to 40% in AlScN, 37% against 58% in ZnMgO, and 19% against 30% in AlCrN."], "members": [{"member": "Y", "r²SCAN+rVV10": 146.7, "r²SCAN": 190.5, "PBEsol": 74.1, "LDA": 56.7, "HSE06": 159.5}, {"member": "La", "note": "No value, as the rock salt phase distorted past our own limit of 0.40 Å rms."}, {"member": "Gd", "r²SCAN+rVV10": 192.2, "r²SCAN": 235.9, "PBEsol": 118.8, "LDA": 102.5, "HSE06": 210.0}, {"member": "In", "r²SCAN+rVV10": 236.8, "r²SCAN": 284.8, "PBEsol": 176.1, "LDA": 159.9, "HSE06": 261.8}, {"member": "Ga", "r²SCAN+rVV10": 241.1, "r²SCAN": 288.4, "PBEsol": 169.2, "LDA": 152.4, "HSE06": 256.3}], "agreement": {"margin": 2.0, "all methods": {"on_each_member's_sign": {"agree": 4, "disagree": 0}, "on_each_pair's_order": {"agree": 5, "disagree": 1}}, "r²SCAN against r²SCAN+rVV10": {"on_each_member's_sign": {"agree": 4, "disagree": 0}, "on_each_pair's_order": {"agree": 6, "disagree": 0}, "mean_difference": 45.7, "mean_absolute_difference_as_percent_of_the_mean_size": 22.4, "mean_absolute_difference_in_changes_between_members_as_percent_of_their_mean_size": 5.0}, "PBEsol against r²SCAN+rVV10": {"on_each_member's_sign": {"agree": 4, "disagree": 0}, "on_each_pair's_order": {"agree": 5, "disagree": 1}, "mean_difference": -69.7, "mean_absolute_difference_as_percent_of_the_mean_size": 34.1, "mean_absolute_difference_in_changes_between_members_as_percent_of_their_mean_size": 11.8}, "LDA against r²SCAN+rVV10": {"on_each_member's_sign": {"agree": 4, "disagree": 0}, "on_each_pair's_order": {"agree": 5, "disagree": 1}, "mean_difference": -86.3, "mean_absolute_difference_as_percent_of_the_mean_size": 42.3, "mean_absolute_difference_in_changes_between_members_as_percent_of_their_mean_size": 12.3}, "HSE06 against r²SCAN+rVV10": {"on_each_member's_sign": {"agree": 4, "disagree": 0}, "on_each_pair's_order": {"agree": 5, "disagree": 1}, "mean_difference": 17.7, "mean_absolute_difference_as_percent_of_the_mean_size": 8.7, "mean_absolute_difference_in_changes_between_members_as_percent_of_their_mean_size": 12.0}}}, {"quantity": "the wurtzite phase's gap, in eV", "methods_and_checks": ["DFT, from structures that the learned potential PET-MAD proposed. Each semilocal functional has its own relaxations, and any other method is a single point on those of r²SCAN+rVV10. The gap counts a defect's level. The nearest checks against measurements follow. The HSE06 gap, against AlScN, AlBN, AlYN and ZnMgO films: 12% off on 13 values (mark 10%); the changes are 39% off; 7 of 8 go the right way. This missed our marks."], "members": [{"member": "Y", "r²SCAN+rVV10": 3.34, "r²SCAN": 3.38, "PBEsol": 2.88, "LDA": 2.84, "HSE06": 4.17}, {"member": "La", "r²SCAN+rVV10": 2.5, "r²SCAN": 2.54, "PBEsol": 2.08, "LDA": 2.11, "HSE06": 3.28}, {"member": "Gd", "r²SCAN+rVV10": 3.23, "r²SCAN": 3.27, "PBEsol": 2.79, "LDA": 2.77, "HSE06": 4.02}, {"member": "In", "r²SCAN+rVV10": 3.2, "r²SCAN": 3.22, "PBEsol": 2.7, "LDA": 2.88, "HSE06": 3.95}, {"member": "Ga", "r²SCAN+rVV10": 3.93, "r²SCAN": 3.95, "PBEsol": 3.43, "LDA": 3.43, "HSE06": 4.79}], "agreement": {"margin": 0.03, "all methods": {"on_each_member's_sign": {"agree": 5, "disagree": 0}, "on_each_pair's_order": {"agree": 8, "disagree": 2}}, "r²SCAN against r²SCAN+rVV10": {"on_each_member's_sign": {"agree": 5, "disagree": 0}, "on_each_pair's_order": {"agree": 9, "disagree": 0, "too_close_to_tell": 1}, "mean_difference": 0.032, "mean_absolute_difference_as_percent_of_the_mean_size": 1.0, "mean_absolute_difference_in_changes_between_members_as_percent_of_their_mean_size": 2.0}, "PBEsol against r²SCAN+rVV10": {"on_each_member's_sign": {"agree": 5, "disagree": 0}, "on_each_pair's_order": {"agree": 9, "disagree": 0, "too_close_to_tell": 1}, "mean_difference": -0.464, "mean_absolute_difference_as_percent_of_the_mean_size": 14.3, "mean_absolute_difference_in_changes_between_members_as_percent_of_their_mean_size": 7.3}, "LDA against r²SCAN+rVV10": {"on_each_member's_sign": {"agree": 5, "disagree": 0}, "on_each_pair's_order": {"agree": 8, "disagree": 1, "too_close_to_tell": 1}, "mean_difference": -0.434, "mean_absolute_difference_as_percent_of_the_mean_size": 13.4, "mean_absolute_difference_in_changes_between_members_as_percent_of_their_mean_size": 15.7}, "HSE06 against r²SCAN+rVV10": {"on_each_member's_sign": {"agree": 5, "disagree": 0}, "on_each_pair's_order": {"agree": 9, "disagree": 0, "too_close_to_tell": 1}, "mean_difference": 0.802, "mean_absolute_difference_as_percent_of_the_mean_size": 24.8, "mean_absolute_difference_in_changes_between_members_as_percent_of_their_mean_size": 9.0}}}, {"quantity": "the barrier to uniform reversal by the layered hexagonal structure, in meV per formula unit", "methods_and_checks": ["DFT, from structures that the learned potential PET-MAD proposed. Each semilocal functional has its own relaxations, and any other method is a single point on those of r²SCAN+rVV10. A barrier is its top over the starting state, so it leaves out the larger climb from any lower structure on the way. Barriers have no measured values. The nearest checks against measurements follow, for r²SCAN+rVV10. The steepest slope of a uniform reversal's energy against its polarisation, in stress-free cells, against alloy films' coercive fields: 4.0 times as large on 9 values (mark 50%). This missed our marks. In clamped AlScN it's 6 times. Films switch by nuclei and moving walls. That slope's relative changes, against those of coercive fields: the changes are 39% off; 12 of 14 go the right way. This met our marks."], "members": [{"member": "Y", "r²SCAN+rVV10": 117.6, "r²SCAN": 126.6, "PBEsol": 79.8, "LDA": 75.5, "HSE06": 112.8}, {"member": "La", "r²SCAN+rVV10": 182.5, "r²SCAN": 189.3, "PBEsol": 140.4, "LDA": 138.4, "HSE06": 178.1}, {"member": "Gd", "r²SCAN+rVV10": 142.2, "r²SCAN": 151.1, "PBEsol": 103.0, "LDA": 99.3, "HSE06": 139.2}, {"member": "In", "r²SCAN+rVV10": 174.9, "r²SCAN": 185.8, "PBEsol": 142.7, "LDA": 138.9, "HSE06": 177.7}, {"member": "Ga", "r²SCAN+rVV10": 166.2, "r²SCAN": 177.1, "PBEsol": 131.9, "LDA": 127.4, "HSE06": 166.2}], "agreement": {"margin": 2.0, "all methods": {"on_each_member's_sign": {"agree": 5, "disagree": 0}, "on_each_pair's_order": {"agree": 9, "disagree": 1}}, "r²SCAN against r²SCAN+rVV10": {"on_each_member's_sign": {"agree": 5, "disagree": 0}, "on_each_pair's_order": {"agree": 10, "disagree": 0}, "mean_difference": 9.3, "mean_absolute_difference_as_percent_of_the_mean_size": 5.9, "mean_absolute_difference_in_changes_between_members_as_percent_of_their_mean_size": 6.3}, "PBEsol against r²SCAN+rVV10": {"on_each_member's_sign": {"agree": 5, "disagree": 0}, "on_each_pair's_order": {"agree": 9, "disagree": 1}, "mean_difference": -37.1, "mean_absolute_difference_as_percent_of_the_mean_size": 23.7, "mean_absolute_difference_in_changes_between_members_as_percent_of_their_mean_size": 15.2}, "LDA against r²SCAN+rVV10": {"on_each_member's_sign": {"agree": 5, "disagree": 0}, "on_each_pair's_order": {"agree": 9, "disagree": 0, "too_close_to_tell": 1}, "mean_difference": -40.8, "mean_absolute_difference_as_percent_of_the_mean_size": 26.0, "mean_absolute_difference_in_changes_between_members_as_percent_of_their_mean_size": 12.5}, "HSE06 against r²SCAN+rVV10": {"on_each_member's_sign": {"agree": 5, "disagree": 0}, "on_each_pair's_order": {"agree": 9, "disagree": 0, "too_close_to_tell": 1}, "mean_difference": -1.88, "mean_absolute_difference_as_percent_of_the_mean_size": 1.9, "mean_absolute_difference_in_changes_between_members_as_percent_of_their_mean_size": 12.1}}}, {"quantity": "the barrier on the lowest free path found, in meV per formula unit", "methods_and_checks": ["DFT, from structures that the learned potential PET-MAD proposed. Each semilocal functional has its own relaxations, and any other method is a single point on those of r²SCAN+rVV10. A barrier is its top over the starting state, so it leaves out the larger climb from any lower structure on the way. On a free path the rows of atoms needn't reverse in step, so its barrier depends on the cell's size. The main method is r²SCAN+rVV10. The other methods have only the saddle that is highest in the main one. Barriers have no measured values. The nearest checks against measurements follow, for r²SCAN+rVV10. The steepest slope of a uniform reversal's energy against its polarisation, in stress-free cells, against alloy films' coercive fields: 4.0 times as large on 9 values (mark 50%). This missed our marks. In clamped AlScN it's 6 times. Films switch by nuclei and moving walls. That slope's relative changes, against those of coercive fields: the changes are 39% off; 12 of 14 go the right way. This met our marks."], "members": [{"member": "Y", "r²SCAN+rVV10": 46.4, "r²SCAN": 45.0, "PBEsol": 42.1, "LDA": 42.7, "HSE06": 43.2}, {"member": "La", "note": "Its own record lists a doubt. In PET-MAD the free path passes through a structure 26 meV per formula unit below both polar states. The barrier that is given counts from the start, and the climb out of that structure is larger.", "r²SCAN+rVV10": 23.9, "r²SCAN": 18.3, "PBEsol": 25.7, "LDA": 28.2, "HSE06": 17.2}, {"member": "Gd", "r²SCAN+rVV10": 48.6, "r²SCAN": 46.4, "PBEsol": 45.4, "LDA": 47.5, "HSE06": 43.6}, {"member": "In", "r²SCAN+rVV10": 76.7, "r²SCAN": 73.1, "PBEsol": 72.9, "LDA": 76.7, "HSE06": 72.3}, {"member": "Ga", "r²SCAN+rVV10": 79.9, "r²SCAN": 76.3, "PBEsol": 76.8, "LDA": 79.8, "HSE06": 75.0}], "agreement": {"margin": 2.0, "all methods": {"on_each_member's_sign": {"agree": 5, "disagree": 0}, "on_each_pair's_order": {"agree": 9, "disagree": 0, "too_close_to_tell": 1}}, "r²SCAN against r²SCAN+rVV10": {"on_each_member's_sign": {"agree": 5, "disagree": 0}, "on_each_pair's_order": {"agree": 9, "disagree": 0, "too_close_to_tell": 1}, "mean_difference": -3.28, "mean_absolute_difference_as_percent_of_the_mean_size": 6.0, "mean_absolute_difference_in_changes_between_members_as_percent_of_their_mean_size": 6.9}, "PBEsol against r²SCAN+rVV10": {"on_each_member's_sign": {"agree": 5, "disagree": 0}, "on_each_pair's_order": {"agree": 10, "disagree": 0}, "mean_difference": -2.52, "mean_absolute_difference_as_percent_of_the_mean_size": 5.9, "mean_absolute_difference_in_changes_between_members_as_percent_of_their_mean_size": 9.1}, "LDA against r²SCAN+rVV10": {"on_each_member's_sign": {"agree": 5, "disagree": 0}, "on_each_pair's_order": {"agree": 10, "disagree": 0}, "mean_difference": -0.12, "mean_absolute_difference_as_percent_of_the_mean_size": 3.3, "mean_absolute_difference_in_changes_between_members_as_percent_of_their_mean_size": 12.0}, "HSE06 against r²SCAN+rVV10": {"on_each_member's_sign": {"agree": 5, "disagree": 0}, "on_each_pair's_order": {"agree": 9, "disagree": 0, "too_close_to_tell": 1}, "mean_difference": -4.84, "mean_absolute_difference_as_percent_of_the_mean_size": 8.8, "mean_absolute_difference_in_changes_between_members_as_percent_of_their_mean_size": 5.3}}}, {"quantity": "the polarisation that reverses by the layered hexagonal structure, in μC/cm²", "methods_and_checks": ["DFT, from structures that the learned potential PET-MAD proposed. Each semilocal functional has its own relaxations, and any other method is a single point on those of r²SCAN+rVV10. The nearest checks against measurements follow, for r²SCAN+rVV10. The polarisation, against the remanent one of AlScN, AlBN, AlYN, AlGdN, GaScN and ZnMgO films: 7% off on 15 values (mark 10%); the changes are 37% off; 6 of 6 go the right way. This met our marks."], "members": [{"member": "Y", "r²SCAN+rVV10": 100.3, "r²SCAN": 101.1, "PBEsol": 98.0, "LDA": 98.1}, {"member": "La", "r²SCAN+rVV10": 104.2, "r²SCAN": 104.1, "PBEsol": 102.6, "LDA": 104.0}, {"member": "Gd", "r²SCAN+rVV10": 102.6, "r²SCAN": 103.0, "PBEsol": 100.7, "LDA": 101.3}, {"member": "In", "r²SCAN+rVV10": 115.9, "r²SCAN": 116.0, "PBEsol": 115.7, "LDA": 117.3}, {"member": "Ga", "r²SCAN+rVV10": 119.1, "r²SCAN": 119.3, "PBEsol": 118.4, "LDA": 119.9}], "agreement": {"margin": 0.3, "all methods": {"on_each_member's_sign": {"agree": 5, "disagree": 0}, "on_each_pair's_order": {"agree": 10, "disagree": 0}}, "r²SCAN against r²SCAN+rVV10": {"on_each_member's_sign": {"agree": 5, "disagree": 0}, "on_each_pair's_order": {"agree": 10, "disagree": 0}, "mean_difference": 0.28, "mean_absolute_difference_as_percent_of_the_mean_size": 0.3, "mean_absolute_difference_in_changes_between_members_as_percent_of_their_mean_size": 4.1}, "PBEsol against r²SCAN+rVV10": {"on_each_member's_sign": {"agree": 5, "disagree": 0}, "on_each_pair's_order": {"agree": 10, "disagree": 0}, "mean_difference": -1.34, "mean_absolute_difference_as_percent_of_the_mean_size": 1.2, "mean_absolute_difference_in_changes_between_members_as_percent_of_their_mean_size": 10.6}, "LDA against r²SCAN+rVV10": {"on_each_member's_sign": {"agree": 5, "disagree": 0}, "on_each_pair's_order": {"agree": 10, "disagree": 0}, "mean_difference": -0.3, "mean_absolute_difference_as_percent_of_the_mean_size": 1.1, "mean_absolute_difference_in_changes_between_members_as_percent_of_their_mean_size": 18.3}}}]}